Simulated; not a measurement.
{"formula": "Ba2CdTe2F2", "space_group": "P-4m2", "property": "refractive index and optical absorption", "method": {"name": "r²SCAN+rVV10 by independent particles, moved to HSE06's gap, without excitons, local fields, phonons or spin–orbit coupling", "program": "dft", "known_error": "In our tests on 54 crystals with direct gaps over 1.2 eV, it missed the refractive index measured below the gap by 3% on average, while Abbe numbers were about a quarter too high, and absorption near the edge was often only half the measured."}, "notes": ["If p, d or f levels of Te form a band edge, spin–orbit coupling mixes them, which can shrink the spread between polarisations.", "The onsets share the error of HSE06's gap. In our tests on 150 semiconductors to which it gave 1 to 4 eV, HSE06 missed the measured gap by 0.3 eV on average, and was up to about 1 eV too narrow in ionic ones.", "The remaining notes are on the crystal's structure and ground state.", "The gap in r²SCAN+rVV10 is typically 20 to 30% too narrow, by our tests.", "With spin–orbit coupling a gap in r²SCAN+rVV10 is usually too narrow, so it needn't be nearer the real one than the gap without."], "caution": "Some of these results are doubtful; see the notes after them.", "values": {"refractive_index_at_long_wavelengths": 2.3, "electronic_permittivity": 5.29, "refractive_index_at_589_nm": 2.46, "refractive_index_at_589_nm_by_polarisation": {"across c": 2.49, "along c": 2.39}, "birefringence_at_long_wavelengths": 0.064, "birefringence_at_589_nm": 0.1, "abbe_number": null, "onset_of_direct_absorption_at_1_per_μm_eV": 2.75, "onset_above_band_gap_eV": 0.13, "onset_of_direct_absorption_at_10_per_μm_eV": 3.81, "direct_absorption_at_589_nm_per_μm": 0, "efficiency_of_an_ideal_solar_cell_0.5_μm_thick_by_direct_absorption_percent": 7.8}, "structure": {"cell": {"a": 4.494, "c": 9.688}, "sites": [["Ba", "2g", 0, 0.5, 0.3542], ["Cd", "1a", 0, 0, 0], ["Te", "2g", 0, 0.5, 0.82], ["F", "1c", 0.5, 0.5, 0.5], ["F", "1d", 0, 0, 0.5]], "relaxed_in": "r²SCAN+rVV10", "starting_structure": "a calculated one from the Open Quantum Materials Database"}, "ground_state": {"method": "r²SCAN+rVV10", "program": "dft", "energy_above_hull_meV_per_atom": 0, "magnetic_order": "none"}, "notes_on_the_results": {"notes": ["Every transition is moved up by 0.41 eV, which makes the least direct gap 2.61 eV, as in HSE06. That is also its band gap.", "The transition across r²SCAN+rVV10's least direct gap, at Γ, is allowed: its Kane energy 2|p|²/m is 1.61 eV, as a mean over polarisations (2.4 across c and 0.00 along c). That is summed over the 2 transitions within about 0.03 eV of the lowest.", "Some polarisation reaches 1 per μm at 2.68 eV, and at 3.28 eV all of them do, a spread of 0.60 eV. By axis, it is first reached at 2.68 eV across c and 3.28 eV along c.", "Up to 10 eV, the mean ε₂, smoothed by 0.1 eV, has peaks of 8.5 at 4.2 eV and 9.9 at 5.3 eV.", "The mean index rises by 0.1577 from 656 to 486 nm, for an Abbe number of 9.3, which doesn't count, since the crystal absorbs at or near those wavelengths.", "Sunlight (AM1.5G) offers 4.9 mA/cm² above the band gap of 2.61 eV, of which a film 500 nm thick on a mirror, with no reflection at its front, absorbs 3.7. With only the radiative loss of a perfect absorber with that gap, a film's efficiency would be 7.8%.", "Spin–orbit coupling, which is left out, narrows the least direct gap by 0.27 eV, and may move the onsets by as much."]}, "run_times": {"this_property": ["HSE06 single point with band energies (7 atoms, 75 k-points, bands at 3 k-points): 18 s on 16 vCPUs (Intel Xeon).", "r²SCAN+rVV10 single point with independent-particle optics (7 atoms, 100 k-points, 50-point k-mesh for the optics, 89 bands, k·p interpolation between the k-points): 27 s on 4 vCPUs (AMD EPYC).", "r²SCAN+rVV10 single point with independent-particle optics (7 atoms, 100 k-points, 1 k-point for the optics, 24 empty bands): 13 s on 4 vCPUs (AMD EPYC).", "Together these used 7.5 vCPU-minutes."]}}